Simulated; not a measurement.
{"formula": "TlV3O8", "space_group": "P2_1/m", "property": "orbital make-up of the electronic states", "method": {"name": "r²SCAN, with Löwdin's projections of the states", "program": "our DFT code", "known_error": "In our tests on 61 crystals, our DFT code and VASP agreed within 0.05 eV on a centre and 1 point on a share nine times in ten, but another choice of orbitals often changes a share by 10 to 60% of itself, and typically moves a centre by 0.1 eV, or by 0.3 for an early metal's d and 0.7 for a metal's p."}, "notes": ["Our DFT code projects the states on free atoms' orbitals, made orthogonal by Löwdin's method, and our own script averages over energy, so counts and shares are approximate.", "A shell's centre is the mean energy of the middle 80% of its filled states, over all its element's atoms, and its marks are the means around their 10% and 90% points. Its count includes its share of the bonds, so a formally empty shell has one too.", "What a shell has below the lowest energy that is counted, as in the 2s bands of N, O and F, is left out, so its count can be short.", "Energies are from the valence-band top, and states are counted down to −12 eV, or −17 for Tl 6s. A shell may have gaps between its marks, so its centre is a mean and needn't be a level. Weight in a distant band can pull a mark far out, and the centre too.", "The shares of the highest filled and the lowest empty state are means over any states that are degenerate with them. Those within 0.3 eV can differ, since a flatter band nearby can outweigh that state.", "The rest of the states lies in shells that aren't named, such as most elements' outer s, or in no orbital, as between the atoms. Most metals' empty p shells aren't projected on, so their neighbours' counts and shares take in part of that weight.", "These states are calculated without spin–orbit coupling, which would split Tl 6p.", "The remaining notes are on the crystal's structure and ground state.", "The gap in r²SCAN is typically 20 to 30% too narrow, by our tests."], "caution": "The crystal's structure or ground state is in some doubt; see the notes after the results.", "structure": {"cell": {"a": 5.016, "b": 8.409, "c": 7.85, "beta": 98.09}, "sites": [["Tl", "2e", 0.0274, 0.25, 0.4418], ["V", "2e", 0.0746, 0.25, 0.9291], ["V", "4f", 0.4442, 0.5544, 0.1838], ["O", "2e", 0.4114, 0.25, 0.7454], ["O", "2e", 0.8896, 0.25, 0.0777], ["O", "4f", 0.1207, 0.6005, 0.2262], ["O", "4f", 0.3185, 0.0879, 0.9946], ["O", "4f", 0.4232, 0.5634, 0.6688]], "relaxed_in": "r²SCAN", "starting_structure": "a measured one from the Crystallography Open Database"}, "values": {"filled_shells": {"Tl 6s": {"electrons_per_atom": 1.9, "centre_eV": -1.94, "lower_mark_eV": -4.6, "upper_mark_eV": -0.3}, "Tl 6p": {"electrons_per_atom": 0.4, "centre_eV": -3.02, "lower_mark_eV": -4.6, "upper_mark_eV": -1.0}, "V 3d": {"electrons_per_atom": 2.9, "centre_eV": -3.45, "lower_mark_eV": -5.0, "upper_mark_eV": -1.6}, "O 2p": {"electrons_per_atom": 4.7, "centre_eV": -2.57, "lower_mark_eV": -4.7, "upper_mark_eV": -0.8}}, "shares_within_0.3_eV_of_the_valence_band_top_percent": {"O 2p": 62, "Tl 6s": 30, "V 3d": 5, "Tl 6p": 1, "the rest": 2}, "shares_within_0.3_eV_of_the_conduction_band_bottom_percent": {"V 3d": 81, "O 2p": 17, "the rest": 2}, "shares_of_the_highest_filled_state_percent": {"O 2p": 58, "Tl 6s": 38, "V 3d": 2, "the rest": 2}, "shares_of_the_lowest_empty_state_percent": {"V 3d": 85, "O 2p": 13, "Tl 6p": 1, "the rest": 2}}, "ground_state": {"method": "r²SCAN", "program": "our DFT code", "energy_above_hull_meV_per_atom": 0, "magnetic_order": "none"}, "notes_on_the_results": {"notes": ["The remaining notes are on the crystal's structure and ground state.", "Learned potentials relaxed some other structures of this formula and put them higher, and DFT didn't calculate them, so one may still be lower."]}, "run_times": {"this_property": ["Our DFT code, r²SCAN single point with density of states (24 atoms, 60 k-points, 539-point k-mesh for the density of states): 41 s on 16 vCPUs (AMD EPYC)."]}}